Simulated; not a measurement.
{"formula": "NbV3O8", "space_group": "Cm", "property": "refractive index and optical absorption", "method": {"name": "r²SCAN+U by independent particles, moved to HSE06's gap, without excitons, local fields, phonons or spin–orbit coupling", "program": "dft", "known_error": "We have no test on magnets, and in our tests on 54 other crystals with direct gaps over 1.2 eV, it missed the refractive index measured below the gap by 3% on average."}, "notes": ["HSE06 can hold up moments and open a false gap in a compound that is really a metal, as many with one d electron or a mixed valence are.", "The onsets share the error of HSE06's gap. In our tests on seven magnetic oxides of Ti or V, HSE06's gap was 0.9 to 2.2 eV wider than the measured one.", "The remaining notes are on the crystal's structure and ground state.", "In our tests on oxides, the gap in r²SCAN with a U missed measured ones by 0.5 eV on average, and was about as often too wide as too narrow.", "r²SCAN+U can choose the wrong magnetic order, or give one to a crystal that really has none."], "caution": "Some of these results are doubtful; see the notes after them.", "structure": {"cell": {"a": 12.188, "b": 3.794, "c": 6.592, "beta": 106.46}, "sites": [["Nb", "2a", 0, 0, 0], ["V", "2a", 0.0996, 0, 0.5806], ["V", "2a", 0.2955, 0, 0.9723], ["V", "2a", 0.396, 0, 0.5442], ["O", "2a", 0.0636, 0, 0.2815], ["O", "2a", 0.1351, 0, 0.9065], ["O", "2a", 0.2496, 0, 0.6453], ["O", "2a", 0.3329, 0, 0.2887], ["O", "2a", 0.4617, 0, 0.9358], ["O", "2a", 0.5567, 0, 0.571], ["O", "2a", 0.8342, 0, 0.9838], ["O", "2a", 0.937, 0, 0.6281]], "relaxed_in": "r²SCAN+U (U = 1 eV on V)", "starting_structure": "a calculated one from the Materials Project"}, "values": {"refractive_index_at_long_wavelengths": 2.32, "electronic_permittivity": 5.38, "refractive_index_at_589_nm": 2.59, "refractive_index_at_589_nm_by_polarisation": {"at 9° from b": 2.3, "at 25° from c": 2.49, "at 42° from a": 2.94}, "birefringence_at_long_wavelengths": 0.329, "birefringence_at_589_nm": 0.646, "abbe_number": null, "onset_of_direct_absorption_at_1_per_μm_eV": 2.28, "onset_above_band_gap_eV": 0.06, "onset_of_direct_absorption_at_10_per_μm_eV": 2.31, "direct_absorption_at_589_nm_per_μm": 0, "efficiency_of_an_ideal_solar_cell_0.5_μm_thick_by_direct_absorption_percent": 15.8}, "ground_state": {"method": "r²SCAN+U", "program": "dft", "energy_above_hull_meV_per_atom": 27, "magnetic_order": "antiferromagnetic"}, "notes_on_the_results": {"notes": ["Every transition is moved up by 1.15 eV, which makes the least direct gap 2.28 eV, as in HSE06. The band gap in HSE06 is 2.22 eV, and without phonons nothing is absorbed between the two.", "The transition across r²SCAN+U's least direct gap is weak: its Kane energy 2|p|²/m is 0.01 eV, as a mean over polarisations. No transition at that point up to 3.0 eV higher has a mean Kane energy of 1 eV. But absorption is strong just above that gap, so the transition across the least direct gap doesn't describe the edge.", "Some polarisation reaches 1 per μm at 2.28 eV, and at 2.44 eV all of them do, a spread of 0.16 eV.", "Up to 9 eV, the mean ε₂, smoothed, has peaks of 3.7 at 3.3 eV and 6.3 at 6.9 eV.", "The mean index rises by 0.3101 from 656 to 486 nm, for an Abbe number of 5.1, which doesn't count, since the crystal absorbs at or near those wavelengths.", "Sunlight (AM1.5G) offers 10.2 mA/cm² above the band gap of 2.22 eV, of which a film 500 nm thick on a mirror, with no reflection at its front, absorbs 8.9. With only the radiative loss of a perfect absorber with that gap, a film's efficiency would be 15.8%. That is as uncertain as the absorption near the edge.", "The shift exceeds the gap that it corrects, so the strength of the absorption near the edge is uncertain. Where that absorption is strong, the index is uncertain too, even at long wavelengths. In a magnet one shift for all transitions is crude, and those within an ion's own shell, which colour many such crystals, are missing. Its magnetic order, with its orbitals, has less symmetry than the given structure, and so adds to any difference between polarisations. Domains, or warmth, would average that part out."]}, "run_times": {"this_property": ["HSE06 single point with band energies (24 atoms, 24 k-points, bands at 2 k-points, spin-polarised): 11 min on 16 vCPUs (AMD EPYC).", "r²SCAN+U single point with independent-particle optics, 2 runs (24 atoms, 144 k-points, spin-polarised): 2.9 min (1 k-point for the optics, 71 empty bands) and 44 min (106 empty bands) on 16 vCPUs.", "Together these used 15 vCPU-hours."]}}